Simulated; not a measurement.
{"material": "amorphous Ge₃₄As₃₀Se₃₆", "family": "selector and phase-change alloys", "design": {"base": "Se", "second": "As", "second_percent": 30, "third": "Ge", "third_percent": 34, "fourth": null, "fourth_percent": 0}, "nominal_atomic_percent": {"As": 30.0, "Ge": 34.0, "Se": 36.0}, "method": "One cell of this glass, which learned potentials quenched from the melt and DFT then relaxed. One cell's values scatter about the glass's. The melts were cooled under a load, which was chosen to bring six trial glasses near their measured densities. So fast a quench leaves more disorder than a real glass has, and the composition may really crystallise or unmix. VASP then calculated the cells in r²SCAN+rVV10 at one k-point, without spin. A cell counts as relaxed if no force is over 0.15 eV/Å. A learned potential proposes how the ions follow a strain or a field, and directions in which it slides are pinned. That can leave one cell's modulus a fifth too high. The moduli are Voigt's averages, an upper bound. Neighbours are counted within 0.4 Å of the sum of their covalent radii but not across four-membered rings, and their means are over the atoms. The mean bond length averages each kind of bond's median. The formation energy is from the elements' crystals and molecules, whose runs had their own cutoff and k-meshes, with no correction. The electrons' responses are plain r²SCAN's. The spectrum is of independent electrons on a finer mesh, with the empty bands raised by HSE06's shift. Tauc's line is fitted where α is 100,000 to 400,000 per cm. The index is at 1550 nm, from that spectrum alone. The index leaves out the defects' absorption, below the Tauc gap or under 0.25 eV in r²SCAN. A nearly gapless cell's index can be a fifth from the others'.", "check_against_measurements": {"summary": "Against measurements on chalcogenide films and glasses, this method's mean error, and its root-mean-square error in a change, were: density 3% low and 4% (32 cases, and 1 with no value); Young's modulus 14% low and 20% (32 cases); index 7% high and 11% (18 cases); dielectric constant κ 4% high and 24% (8 cases, and 2 with no value); Tauc gap 22% low and 29% (27 cases). Over amorphous materials of all sorts, they were 1% high and 2% for 50 bond lengths, and 1% high and 13% for 53 coordination numbers. Between like materials the Tauc gap did no better than predicting no change. There were too few cases to judge dielectric constant κ. No formation energy or thermal conductivity was compared.", "properties": {"density": {"bar": "met", "least_change_taken_as_resolved": "10%"}, "Young's modulus": {"bar": "missed, with an error in a change of 20%, against a bar of 13% and 44% for predicting no change", "least_change_taken_as_resolved": "22%"}, "refractive index": {"bar": "missed, with an error in a change of 11%, against a bar of 3.5% and 22% for predicting no change", "least_change_taken_as_resolved": "13%"}, "mean bond length": {"bar": "missed, with an error in a change of 2.7% among films, against a bar of 2% and 22% for predicting no change", "least_change_taken_as_resolved": "4%"}, "mean coordination number": {"bar": "missed, with an error in a change of 13% (15% among films), against a bar of 10% and 69% for predicting no change", "least_change_taken_as_resolved": "17%"}}, "failed": {"Tauc gap, between like materials": "an error in a change of 29%, against a bar of 9% and 24% for predicting no change"}}, "atoms_in_the_cell": {"As": 30, "Ge": 34, "Se": 36}, "density_g_per_cm3": 4.708, "youngs_modulus_gpa": 29.924, "mean_coordination": 2.96, "mean_bond_length_angstrom": 2.448, "formation_energy_ev_per_atom": -0.05, "bulk_modulus_gpa": 23.403, "shear_modulus_gpa": 11.626, "failures": [], "structure_from_the_learned_potential": {"cubic_cell_side_angstrom": 13.969, "positions_angstrom": {"As": [[0.442, 6.172, 6.57], [12.552, 3.575, 10.59], [5.083, 1.841, 13.309], [12.32, 6.646, 3.273], [1.784, 12.589, 5.619], [6.475, 7.16, 1.374], [8.81, 2.093, 12.145], [4.645, 12.964, 2.081], [6.626, 13.745, 10.538], [8.739, 6.057, 5.786], [4.563, 8.115, 0.069], [0.5, 5.775, 4.134], [2.071, 5.514, 10.649], [6.454, 2.187, 11.266], [1.141, 5.23, 12.908], [1.802, 2.899, 13.501], [0.365, 2.766, 1.536], [0.436, 2.562, 5.3], [12.439, 4.702, 6.841], [5.047, 5.048, 12.135], [7.849, 4.531, 4.078], [5.461, 13.404, 13.695], [2.57, 12.882, 7.983], [7.88, 13.63, 0.215], [1.857, 0.8, 2.059], [0.79, 12.567, 2.118], [10.309, 5.442, 0.607], [12.318, 2.061, 0.259], [8.748, 13.56, 11.864], [5.8, 7.43, 11.959]], "Ge": [[9.225, 9.709, 6.062], [10.537, 10.398, 12.807], [0.802, 3.761, 9.419], [7.943, 0.672, 8.634], [7.561, 10.583, 9.937], [4.324, 1.525, 7.186], [8.726, 2.455, 5.369], [8.008, 11.376, 1.222], [4.038, 10.895, 7.649], [12.478, 9.126, 3.579], [13.653, 11.738, 0.019], [11.411, 5.133, 9.048], [1.511, 3.994, 7.028], [1.99, 8.042, 10.429], [2.096, 0.875, 4.556], [4.394, 8.225, 10.068], [12.384, 4.417, 13.227], [0.799, 1.063, 11.965], [1.571, 7.889, 3.52], [13.403, 13.048, 6.153], [10.528, 3.173, 1.546], [7.76, 11.226, 7.474], [11.02, 5.54, 5.023], [3.399, 5.91, 13.796], [4.903, 6.213, 3.006], [9.494, 2.197, 9.81], [8.446, 1.671, 1.673], [0.957, 11.575, 11.757], [13.146, 9.555, 1.181], [10.751, 10.728, 4.375], [0.8, 11.476, 9.143], [10.306, 8.587, 9.41], [2.981, 8.65, 6.822], [6.714, 5.154, 13.913]], "Se": [[8.165, 10.088, 13.192], [4.953, 10.588, 9.952], [11.737, 7.016, 10.455], [2.613, 13.258, 12.109], [9.186, 13.16, 7.273], [3.323, 4.801, 1.941], [9.174, 4.375, 8.879], [11.411, 12.508, 13.583], [4.733, 7.297, 7.95], [1.095, 8.099, 1.204], [8.764, 5.248, 12.748], [1.777, 9.385, 12.367], [10.816, 10.689, 10.442], [0.518, 9.634, 4.715], [11.748, 1.451, 9.883], [6.738, 2.234, 7.302], [11.057, 8.618, 7.159], [6.378, 2.969, 1.18], [8.015, 8.159, 9.461], [0.879, 9.04, 8.571], [11.793, 12.873, 4.369], [3.893, 8.216, 3.896], [9.873, 10.372, 2.205], [11.702, 8.469, 13.564], [13.082, 1.323, 6.822], [5.779, 11.816, 6.269], [3.78, 3.96, 7.53], [11.045, 3.277, 3.906], [4.339, 1.454, 4.714], [7.992, 0.685, 3.737], [8.303, 8.08, 4.567], [2.863, 11.398, 1.611], [5.63, 4.956, 4.861], [12.662, 11.95, 8.123], [6.043, 10.976, 2.444], [2.106, 1.938, 10.095]]}}, "structure_relaxed_by_dft": {"cubic_cell_side_angstrom": 13.867, "positions_angstrom": {"As": [[0.418, 6.216, 6.596], [12.463, 3.338, 10.521], [4.901, 1.641, 13.181], [12.312, 6.529, 3.22], [1.877, 12.563, 5.523], [6.493, 7.075, 1.385], [8.657, 2.014, 12.002], [4.613, 12.809, 2.088], [6.49, 13.567, 10.411], [8.714, 5.977, 5.649], [4.62, 8.124, 0.071], [0.604, 5.776, 4.167], [2.015, 5.512, 10.593], [6.288, 2.11, 11.148], [1.056, 5.319, 12.844], [1.767, 3.011, 13.438], [0.292, 2.782, 1.541], [0.456, 2.627, 5.247], [12.392, 4.639, 6.799], [4.983, 5.002, 12.071], [7.807, 4.449, 3.962], [5.36, 13.101, 13.566], [2.575, 13.011, 7.922], [7.748, 13.458, 0.144], [1.866, 0.83, 1.958], [0.769, 12.513, 2.164], [10.179, 5.416, 0.924], [12.181, 2.134, 0.17], [8.638, 13.37, 11.695], [5.81, 7.359, 11.848]], "Ge": [[9.162, 9.583, 5.991], [10.495, 10.258, 12.675], [0.797, 3.715, 9.329], [7.812, 0.602, 8.517], [7.498, 10.506, 9.858], [4.264, 1.504, 6.979], [8.704, 2.381, 5.299], [7.983, 11.235, 1.173], [3.941, 10.91, 7.627], [12.346, 9.031, 3.583], [13.511, 11.678, 0.067], [11.357, 4.963, 8.998], [1.545, 4.035, 6.99], [1.936, 8.012, 10.416], [2.113, 0.952, 4.45], [4.326, 8.156, 10.007], [12.115, 4.584, 13.14], [0.741, 1.274, 11.83], [1.609, 7.926, 3.585], [13.382, 12.982, 6.076], [10.417, 3.088, 1.605], [7.647, 11.077, 7.386], [10.997, 5.4, 4.949], [3.354, 5.966, 13.727], [4.882, 6.248, 3.038], [9.353, 2.128, 9.659], [8.344, 1.585, 1.639], [0.91, 11.569, 11.718], [13.049, 9.491, 1.209], [10.69, 10.719, 4.384], [0.816, 11.472, 9.075], [10.276, 8.452, 9.32], [2.867, 8.696, 6.817], [6.65, 5.01, 13.854]], "Se": [[8.148, 9.845, 13.084], [4.901, 10.528, 9.929], [11.7, 6.872, 10.374], [2.453, 13.35, 12.305], [9.082, 13.017, 7.158], [3.239, 4.89, 1.996], [9.087, 4.316, 8.737], [11.279, 12.42, 13.443], [4.659, 7.332, 7.829], [1.162, 8.109, 1.264], [8.775, 5.16, 12.788], [1.882, 9.441, 12.325], [10.833, 10.555, 10.324], [0.443, 9.627, 4.755], [11.552, 1.279, 9.679], [6.617, 2.233, 7.272], [11.001, 8.469, 7.069], [6.19, 2.827, 1.156], [7.968, 8.073, 9.344], [0.828, 9.014, 8.565], [11.714, 12.879, 4.33], [3.935, 8.284, 3.941], [9.862, 10.288, 2.182], [11.732, 8.356, 13.42], [13.126, 1.334, 6.849], [5.679, 11.633, 6.145], [3.819, 3.923, 7.462], [11.026, 3.071, 3.943], [4.365, 1.556, 4.533], [7.972, 0.573, 3.711], [8.419, 7.983, 4.35], [2.797, 11.262, 1.618], [5.641, 4.943, 4.854], [12.58, 11.818, 7.971], [6.075, 10.87, 2.484], [2.277, 2.044, 10.092]]}}, "run_times": ["melt and quench on a learned NEP in LAMMPS, and an anneal on PET-MAD-S 1.6, 6 runs (100 atoms): 1,169 to 1,237 s each on 4 vCPUs (AMD EPYC).", "r²SCAN+rVV10 relaxation in VASP, 6 runs (100 atoms): 364 to 1,010 s each on 16 vCPUs (AMD EPYC).", "r²SCAN response to a field in VASP, 4 runs (100 atoms): 1,515 to 2,837 s each on 16 vCPUs (AMD EPYC, Intel Xeon).", "r²SCAN+rVV10 force constants in VASP, 4 runs (100 atoms): 293 to 805 s each on 16 vCPUs (AMD EPYC, Intel Xeon).", "r²SCAN+rVV10 elastic constants in VASP, 6 runs (100 atoms): 921 to 1,264 s each on 16 vCPUs (AMD EPYC).", "HSE06 levels in VASP, 4 runs (100 atoms): 172 to 192 s each on 16 vCPUs (AMD EPYC, Intel Xeon).", "r²SCAN optical spectrum in VASP, 4 runs (100 atoms): 429 to 791 s each on 16 vCPUs (AMD EPYC, Intel Xeon)."]}